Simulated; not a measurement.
{"formula": "CoSn4", "space_group": "Ccce", "property": "relaxed structure and formation energy", "method": {"name": "r²SCAN", "program": "dft", "known_error": "On magnetic metals in our tests, it missed measured formation enthalpies by 0.08 eV per atom and volumes by 2% on average. Its competing phases and elements may have used one too. Put on one zero, their energies agreed within 0.13 meV per atom in nine of ten, but about one magnetic run in fifty ended in another state."}, "notes": ["A learned potential took the relaxation's first steps, and DFT finished it. No distortion of lower symmetry was looked for, except any that an order of spins or orbitals brings, so the crystal may be unstable against one.", "The values with spin–orbit coupling rest on a further run, with no atom moved and the spins started along c. All the others leave it out.", "The hull is built from a list of measured and predicted phases of these elements, in the same method. Most of those were relaxed by a learned potential and then loosely by DFT, which in a few left the potential's cell as it was.", "In our tests the cohesive energies of 22 transition metals missed by 0.4 eV per atom on average, and a compound carries its elements' errors in proportion.", "The states at the Fermi level are averaged over about 0.1 eV.", "The formation energy is relative to ferromagnetic fcc Co (lower in r²SCAN than its usual form) and grey Sn.", "r²SCAN puts the magnetic metals Cr, Fe and Co too low in energy beside many of their compounds, so one that has been made can seem unstable, most of all where that element is among its competing phases. In our tests, the formation energies of CoSb, Co₂P, Zr₂Co, HfCo₂, FeGe, FeSi and Cr₃Si lay about 0.1 to 0.2 eV per atom above measured ones, but those of Pt's alloys with Cr or Fe (CrPt₃, FePt, FePt₃ and Fe₃Pt) lay about as far below. r²SCAN puts grey tin, the reference for Sn, about 0.1 eV per atom too far below white tin, the metal (against the real difference in Mehl et al., arXiv:2010.07168). So a metal's formation energy can be about 0.1 eV too high for each Sn atom, as our fit to measured intermetallics also finds, with a wide scatter. That changes its energy above the hull only where elemental Sn is a competing phase."], "caution": "Some of these results are doubtful; see the notes after them.", "values": {"formation_energy_eV_per_atom": 0.087, "energy_above_hull_meV_per_atom": 87, "cohesive_energy_eV_per_atom": 3.47, "band_gap_eV": 0.0, "states_at_fermi_level_per_eV_per_atom": 0.38, "unenhanced_sommerfeld_coefficient_mJ_per_K2_per_mol_of_atoms": 0.9, "density_g_per_cm3": 7.92, "volume_Å3_per_atom": 22.37, "magnetic_order": "antiferromagnetic", "kind_of_order_is_decided_in_this_method": false, "net_moment_μB_per_formula_unit": 0.0, "formation_energy_with_spin_orbit_eV_per_atom": 0.09, "band_gap_with_spin_orbit_eV": 0.0, "states_at_fermi_level_with_spin_orbit_per_eV_per_atom": 0.38, "dimensions_of_bonding": 3, "is_polar": false, "nearest_neighbours_Å": {"Co–Sn": 2.67}, "neighbours": {"Co": "8 Sn (4 at 2.67 and 4 at 2.68 Å)", "Sn": "2 Co at 2.67 and 2.68 Å (109° apart) and 7 Sn at 2.98 to 3.45 Å"}, "lowest_mixture_of_other_formulas": [{"formula": "Sn", "share_of_atoms": 0.8}, {"formula": "Co", "share_of_atoms": 0.2}], "energy_above_that_mixture_meV_per_atom": 87}, "structure": {"origin_choice": 2, "cell": {"a": 6.184, "b": 11.729, "c": 6.169}, "sites": [["Co", "4a", 0, 0.25, 0.25], ["Sn", "16i", 0.198, 0.1241, 0.5533]], "relaxed_in": "r²SCAN", "before_relaxation": {"source": "a calculated one, made by putting other elements into a structure from the Materials Project or the Crystallography Open Database and relaxing it with the learned potential PET-OMat", "space_group": "Ccce", "origin_choice": 2, "cell": {"a": 6.246, "b": 11.762, "c": 6.243}, "sites": [["Co", "4a", 0, 0.25, 0.25], ["Sn", "16i", 0.1893, 0.1255, 0.5607]]}}, "notes_on_the_results": {"notes": ["Another structure of this formula, one built by analogy with a form of RhSn₄, in space group I4_1/acd, is level with the crystal, and has nearly the same volume.", "The relaxed crystal is itself among the listed phases, one built by analogy.", "The magnetic order is undecided, since the lowest states are too close to rank with confidence. Only some starts reach its moments, and DFT often gives such a metal moments that the real one lacks, so this one's may not be real."]}, "run_times": {"relaxation_and_ground_state": ["r²SCAN single point, 16 runs: from 7 s (10 atoms, 162 k-points, light settings) to 2.3 min (10 atoms, 448 k-points, spin-polarised) on 4 vCPUs, summing to 9.7 min.", "r²SCAN single point, 2 runs (20 atoms, spin-polarised, light settings): 25 s (72 k-points) and 25 s (81 k-points) on 16 vCPUs (Intel Xeon).", "r²SCAN relaxation, 4 runs (10 atoms, 180 k-points, spin-polarised): from 37 s (5 steps) to 50 s (6 steps) on 4 vCPUs, summing to 2.9 min.", "r²SCAN relaxation (10 atoms, 448 k-points, 4 steps): 11 s on 16 vCPUs (AMD EPYC).", "r²SCAN relaxation (10 atoms, 448 k-points, spin-polarised, 5 steps): 6 s on one H100 GPU.", "r²SCAN single point with band energies (10 atoms, 448 k-points, bands at 186 k-points, spin-polarised): 1.8 min on 16 vCPUs (Intel Xeon).", "r²SCAN single point with density of states, 2 runs (10 atoms, 90 k-points, 720-point k-mesh for the density of states, spin-polarised): 40 to 55 s each on 16 vCPUs (Intel Xeon).", "r²SCAN+SOC single point with density of states (10 atoms, 90 k-points, 720-point k-mesh for the density of states): 4.2 min on 16 vCPUs (AMD EPYC).", "Together these used 3.1 vCPU-hours and 6 s of an H100."]}}